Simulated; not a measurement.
{"fragment": "OOH", "formula": "HO2", "covered_by": "(MeCp)*, 3 in the cell, or 1.9 a nm²", "abbreviations": {"MeCp": "methylcyclopentadienyl, C6H7"}, "face": "Ir(111)", "about": "Part of a network of reactions for the thermal atomic layer deposition of Ir on itself. The slab was cut from the crystal at rev-vdW-DF2's lattice (a = 3.859 Å), and is 11.1 Å thick, with its lowest 67% of atoms held. In rev-vdW-DF2's tests of this slab with Cl, CO and an adatom, a finer k-mesh than the energies' moved an energy of adsorption by up to 0.02 eV (1.0%), a wider cell (where the site was the same) by 0.05 eV (2.3%), and more held layers by 0.06 eV (2.9%), where the percentages are of those energies' mean size.", "method": "Plane-wave PAW DFT in our DFT code. rev-vdW-DF2 made the structures and vibrations, from starts that learned potentials proposed, and r²SCAN+rVV10, optB88-vdW and RPBE are single points on those structures. optB88-vdW is close kin to rev-vdW-DF2, so their agreement shows little. RPBE has no dispersion, so it binds large fragments too weakly, to the slab and to each other. A star marks what is adsorbed. Energies are electronic, with no zero-point energy unless they say so. PET-MAD ran with D3 dispersion. The slab is Ir150, with its lowest 100 atoms held, in a cell of 1.61 nm² by 27.5 Å, with a dipole correction. Its k-mesh is 2×2 shifted for structures and 3×3 shifted for energies, which are extrapolated from a Gaussian smearing of 0.2 eV. Each energy had a search for lower electronic states. rev-vdW-DF2's also tested for a magnet, and the other methods have spin only where it found one. In a bond or a structure the slab's atoms are marked (s) and the layer's (l), and z is from the slab's highest atom under the layer alone. Atoms count as bonded within 1.22 times the sum of their covalent radii plus 0.1 Å, and hollows of different stacking aren't told apart. Wavenumbers are with the slab held still, so by the reduced mass the stretch of a bond to one of its atoms is too low, by up to about half where that atom is much the lighter. The layer is held still too, so the stretch of a heavy atom's bond to one of its light atoms can be several times too low. The layer's copies are spectators, and whatever the equation names is added to them. Every structure has that same count, which stay whole on the slab but are arranged anew, and its energy is taken against the layer alone, as its own search arranged it, which needn't be the lowest way. What is added can squeeze the spectators into the rest of a small cell, which can cost more than on a wide face at this coverage. Only a metal atom that is added, bare or in a complex, may bond to spectators, and not if one of its ligands is their like. Any other bond to one counts as another species, and so as another step. Whether such a layer would form, or last at a process's temperature, isn't tested here.", "the_layer_alone_in_rev-vdW-DF2": {"copies_by_their_bonds": {"C to 1 Ir (×5)": 3}}, "known_errors": ["Against 9 binding energies of H, O and small molecules on Ru, Rh and Ir, derived from measurements, the mean absolute error was 0.33 eV (29% of the mean size) in rev-vdW-DF2, 0.49 (43%) in r²SCAN+rVV10, 0.33 (29%) in optB88-vdW and 0.29 (25%) in RPBE. In rev-vdW-DF2, all of them were too strong. RPBE's error is mostly that of NH₃ and two alkanes, which it binds too weakly or not at all. In rev-vdW-DF2, 7 differences between them of over 0.2 eV (0.61 on average) were 25% off, and 100% had the right sign. So rev-vdW-DF2 missed our pass mark (0.2 eV and 25%, with differences under 50% off and 85% right in sign). Trends between faces are barely tested. No measured case had a halogen, a precursor or a large ligand, or was on Mo or a compound.", "That check is of clean faces. Among spectators only two values were checked, water's binding among O on Ru and CO's barrier to burning among O on Rh (with 0.44 of a layer, against the measured 0.5), and the mean absolute error was 0.18 eV (20% of the mean size) in rev-vdW-DF2, 0.33 (37%) in r²SCAN+rVV10, 0.18 (21%) in optB88-vdW and 0.27 (30%) in RPBE. These are too few for a pass.", "A lower arrangement may exist. A fragment that is no step's reactant has seldom had such a start.", "Of 161 random states and tops on covered faces, a search twice as long from another seed found one lower by over 0.1 eV for 29 (18%), by 1.12 eV at most, and only a higher one for 25. It found one for 1 of the 2 that had none.", "In 14 random cases with no spin in the narrower cells, VASP's r²SCAN+rVV10 gave the saddles' heights over their two ends within 0.008 eV of this program's on average (1.0% of their mean size), and 0.04 eV at worst."], "search": "The learned potential PET-MAD relaxed 73 starts, and then 32 changes to the lowest. Some were set aside, as it broke up (32 starts); it bonded to a spectator (8 starts). Another learned potential relaxed the lowest again. DFT relaxed 4 of the proposed structures.", "reaction": "2 H2O(g) → OOH* + 1.5 H2(g)", "its_energy_eV": {"covered": {"rev-vdW-DF2": 2.92, "r²SCAN+rVV10": 3.01, "optB88-vdW": 2.8, "RPBE": 3.72, "range": "0.92 eV, 30% of their mean size (0.21 eV without RPBE)", "signs": "agree"}}, "in_rev-vdW-DF2": {"bonded": "O to 1 Ir", "bonds_to_the_slab_Å": {"O1–Ir(s)": [1.99]}, "own_bonds_Å": {"O1–O2": 1.47, "O2–H3": 1.0}, "bader_charge_e": -0.51, "bader_charges_e": {"O1": -0.45, "O2": -0.58, "H3": 0.51}, "work_function_eV": {"the_layer_alone": 4.01, "with_it": 4.24}, "wavenumbers_cm-1": "75 103 190 263 378 466 714 1290 3158", "to_the_nearest_spectators_Å": ["O1–H(l) 2.34", "O1–H(l) 2.37", "O2–H(l) 2.62"], "structure_Å": "O1 0.00 0.00 1.90; O2 0.31 -1.31 2.49; H3 -0.29 -1.91 1.97; Ir(s) -0.02 0.03 -0.09; H(l) 2.01 1.12 2.35; H(l) -1.96 1.27 2.34; H(l) 2.89 -1.71 2.47"}, "notes": ["So that value says nothing of the layer's effect, and isn't given."], "doubts": ["Some of these results are doubtful; see the notes after them."], "notes_on_the_results": {"doubts": ["In rev-vdW-DF2 2 of 4 starts of OOH* didn't stay as they were. The lowest of those became OH* + O*, 2.37 eV below the given state, which may be short-lived."]}, "run_times": ["a search for a fragment's layers with the learned potential PET-MAD (241 atoms): 2,875 s on 16 vCPUs (AMD EPYC).", "anneals by molecular dynamics, and relaxations with a learned potential, and not DFT (189 atoms): 151 s on one shared H100.", "relaxations with a learned potential, and not DFT, 2 runs (189 to 192 atoms): 2 to 4 s each on one shared H100.", "rev-vdW-DF2 relaxation of a slab in our DFT code, 9 runs (189 to 192 atoms): 233 to 1,324 s each on 16 vCPUs (AMD EPYC, Intel Xeon).", "a run of our DFT code that needed more memory, 3 runs (189 to 192 atoms): 253 to 425 s each on 16 vCPUs (AMD EPYC).", "rev-vdW-DF2 single point on a slab in our DFT code, with a search for lower electronic states, 3 runs (189 to 192 atoms): 767 to 916 s each on 32 vCPUs (AMD EPYC).", "a search for a fragment's poses with the learned potential PET-MAD (153 atoms): 370 s on 16 vCPUs (AMD EPYC).", "a search for a fragment's poses among spectators with the learned potential PET-MAD (192 atoms): 772 s on 16 vCPUs (AMD EPYC).", "r²SCAN+rVV10 single point on a slab in our DFT code, with a search for lower electronic states, 2 runs (189 to 192 atoms): 792 to 899 s each on 16 vCPUs (AMD EPYC).", "optB88-vdW single point on a slab in our DFT code, with a search for lower electronic states, 2 runs (189 to 192 atoms): 192 to 238 s each on 16 vCPUs (AMD EPYC).", "RPBE single point on a slab in our DFT code, with a search for lower electronic states, 2 runs (189 to 192 atoms): 183 to 256 s each on 16 vCPUs (AMD EPYC).", "rev-vdW-DF2 single point on a slab in our DFT code, with a search for lower electronic states (189 atoms): 169 s on 16 vCPUs (AMD EPYC).", "rev-vdW-DF2 force constants of an adsorbate by finite differences in our DFT code (192 atoms): 1,804 s on 16 vCPUs (Intel Xeon)."]}